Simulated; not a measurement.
{"formula": "C14H15NO7", "space_group": "P2_1", "property": "refractive index and optical absorption", "method": {"name": "r²SCAN+rVV10 by independent particles, moved to HSE06's gap, without excitons, local fields, phonons or spin–orbit coupling", "program": "dft", "known_error": "In our tests on three crystals of molecules or rare-gas atoms the refractive index was 6 to 9% too high, partly because their relaxed cells are denser than the measured ones."}, "notes": ["Local fields, which are strong in a molecule or a molecular ion, would lower the index most along its bonds, and can halve the birefringence, though they hardly changed a carbonate's.", "The onsets rest on HSE06's gap, which is too narrow in such crystals, and leave out excitons, which lower a real edge and so take back much of that error, or reverse it. In our two tests, that gap lay 0.3 and 0.4 eV above the measured edge of absorption.", "Coordinates of k are in the reciprocal axes of the conventional cell.", "The remaining notes are on the crystal's structure and ground state.", "In a crystal of molecules, the gap in r²SCAN+rVV10 was typically 35 to 45% narrower than by G₀W₀ in our tests."], "values": {"refractive_index_at_long_wavelengths": 1.74, "electronic_permittivity": 3.02, "refractive_index_at_589_nm": 1.79, "refractive_index_at_589_nm_by_polarisation": {"at 42° from a": 1.58, "along b": 1.78, "at 48° from c": 1.99}, "birefringence_at_long_wavelengths": 0.33, "birefringence_at_589_nm": 0.413, "abbe_number": 17, "onset_of_direct_absorption_at_1_per_μm_eV": 3.67, "onset_above_band_gap_eV": 0.0, "onset_of_direct_absorption_at_10_per_μm_eV": 3.67, "direct_absorption_at_589_nm_per_μm": 0, "efficiency_of_an_ideal_solar_cell_0.5_μm_thick_by_direct_absorption_percent": 0.6}, "structure": {"cell": {"a": 4.679, "b": 12.452, "c": 10.842, "beta": 95.41}, "sites": [["C", "2a", 0.0225, 0, 0.0715], ["C", "2a", 0.0201, 0.6889, 0.8696], ["C", "2a", 0.0657, 0.605, 0.3261], ["C", "2a", 0.1137, 0.0874, 0.1462], ["C", "2a", 0.2061, 0.509, 0.0205], ["C", "2a", 0.2419, 0.6962, 0.9609], ["C", "2a", 0.2854, 0.4292, 0.4024], ["C", "2a", 0.3425, 0.0744, 0.2451], ["C", "2a", 0.3346, 0.6085, 0.0339], ["C", "2a", 0.3395, 0.5477, 0.3725], ["C", "2a", 0.3322, 0.4823, 0.6304], ["C", "2a", 0.3598, 0.5992, 0.5877], ["C", "2a", 0.4108, 0.2519, 0.898], ["C", "2a", 0.4014, 0.3993, 0.535], ["H", "2a", 0.0485, 0.257, 0.1879], ["H", "2a", -0.0089, 0.7576, 0.3358], ["H", "2a", 0.0297, 0.061, 0.7552], ["H", "2a", 0.0873, 0.1025, 0.6038], ["H", "2a", 0.0524, 0.413, 0.3936], ["H", "2a", 0.1345, 0.9243, 0.0845], ["H", "2a", 0.1227, 0.4657, 0.6632], ["H", "2a", 0.1541, 0.6421, 0.5777], ["H", "2a", 0.1885, 0.2713, 0.9099], ["H", "2a", 0.2805, 0.4419, 0.0787], ["H", "2a", 0.3988, 0.2905, 0.3258], ["H", "2a", 0.3642, 0.893, 0.4628], ["H", "2a", 0.4122, 0.2394, 0.5568], ["H", "2a", 0.4876, 0.5496, 0.3009], ["H", "2a", 0.4878, 0.2894, 0.8164], ["O", "2a", 0.124, 0.7131, 0.2944], ["O", "2a", 0.2836, 0.2997, 0.569], ["O", "2a", 0.4216, 0.3687, 0.3145], ["O", "2a", 0.4092, 0.7831, 0.993], ["O", "2a", 0.4375, 0.1372, 0.8871], ["O", "2a", 0.456, 0.9751, 0.2626], ["O", "2a", 0.5079, 0.1037, 0.5255], ["N", "2a", 0.4402, 0.1486, 0.3204]], "relaxed_in": "r²SCAN+rVV10", "starting_structure": "a measured one from the Crystallography Open Database"}, "ground_state": {"method": "r²SCAN+rVV10", "program": "dft", "energy_above_hull_meV_per_atom": 275, "magnetic_order": "none"}, "notes_on_the_results": {"notes": ["Every transition is moved up by 0.80 eV, which makes the least direct gap 3.67 eV, as in HSE06. That is also its band gap.", "The transition across r²SCAN+rVV10's least direct gap, at the zone-boundary point k = (0.5, 0, −0.5), is allowed: its Kane energy 2|p|²/m is 1.25 eV, as a mean over polarisations. That is summed over the 2 transitions within about 0.03 eV of the lowest. Another strong transition lies only 0.07 eV higher, and isn't counted.", "Some polarisation reaches 1 per μm at 3.67 eV, and at 5.03 eV all of them do, a spread of 1.36 eV. The first polarisation lies at 39° from a and the last at 33° from c, 90° apart. In between, the strongest absorption falls back to 0.00 per μm, at 4.31 eV.", "Up to 11 eV, the mean ε₂, smoothed by 0.1 eV, has peaks of 2.6 at 3.8 eV, 2.4 at 5.1 eV, 2.3 at 6.1 eV and 0.97 at 7.9 eV.", "The remaining notes are on the crystal's structure and ground state.", "Its volume ends 5% smaller than in the measured structure from which it began. The calculation leaves out thermal and zero-point expansion."]}, "run_times": {"this_property": ["HSE06 single point with band energies (74 atoms, 20 k-points, bands at 6 k-points): 1.7 min on 32 vCPUs (AMD EPYC).", "r²SCAN+rVV10 single point with independent-particle optics (74 atoms, 36 k-points, 18-point k-mesh for the optics, 281 bands, k·p interpolation between the k-points): 53 s on 16 vCPUs (AMD EPYC).", "r²SCAN+rVV10 single point with independent-particle optics (74 atoms, 36 k-points, 1 k-point for the optics, 99 empty bands): 38 s on 16 vCPUs (AMD EPYC).", "Together these used 79 vCPU-minutes."]}}